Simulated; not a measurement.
{"series": "Binding of CH₂N₅⁻, to give M(III) with 2 × 5-aminotetrazolate, at a net charge of +1", "what_changes": "the element M", "about": "These values are gathered from the members' own records, and the series may have further members that aren't given here. A pair of members is compared in the methods that have both. The methods disagree on it if two put it in opposite orders, each by more than any stated margin, and it's otherwise too close to tell if one is within that margin. Signs are counted likewise. A percentage is null where the mean size is within the margin. Agreement between methods doesn't show that they're right.", "quantities": [{"quantity": "log₁₀ K of binding, with 12 outer waters", "methods_and_checks": ["Single points in def2-TZVPD and SMD water, with any CCSD(T) in a local approximation (DLPNO) and near its basis limit, on B3LYP-D4's structures and vibrations of the lowest forms that a learned potential proposed, at 25 °C. Any CCSD(T) has ωB97M-V's outer waters. All methods share their arrangements, which scatter by about 6 kJ/mol a solute, so small differences between members may be chance. Against 553 binding constants that were measured, or follow from measured constants, ωB97M-V's values with 12 outer waters were 2.5 powers of ten off on average (50% of their mean size), with a mean error of +1.8. The other methods' average misses were: PBE0-D3(BJ) 3.3, r²SCAN-D4 2.9, CCSD(T) 2.5 (on 131). Between like-charged cases that differ only in the ion or the ligand, the 2741 changes were off by 67% of their measured mean size, and 92% of the 1754 of a power of ten or more had the right sign. Within one oxidation state, the 2708 changes were off by 67% of their measured mean size, and 92% of the 1736 of a power of ten or more had the right sign. The check of ωB97M-V, whose marks were 2 powers of ten, 50% and 85%, was missed."], "members": [{"member": "Cr", "note": "[Cr(CH₃N₅)(OH)(H₂O)₄]²⁺ + CH₂N₅⁻ ⇌ [Cr(CH₃N₅)₂(OH)₂(H₂O)₂]⁺ + H₂O.", "ωB97M-V": 5.2, "PBE0-D3(BJ)": 4.6, "r²SCAN-D4": 6.2}, {"member": "Fe", "note": "[Fe(CH₃N₅)(OH)(H₂O)₄]²⁺ + CH₂N₅⁻ ⇌ [Fe(CH₃N₅)₂(OH)₂(H₂O)₂]⁺ + H₂O.", "ωB97M-V": 2.6, "PBE0-D3(BJ)": 1.7, "r²SCAN-D4": 3.2}, {"member": "Co", "note": "[Co(CH₂N₅)(H₂O)₅]²⁺ + CH₂N₅⁻ ⇌ [Co(CH₂N₅)(CH₃N₅)(OH)(H₂O)₃]⁺ + H₂O. For a cluster of [Co(CH₂N₅)(H₂O)₅]²⁺: Its CH₂N₅ has a spin population of 1.0 in ωB97M-V, and so is largely a radical. The centre's oxidation state is only formal. Its record lists a doubt.", "ωB97M-V": 4.7, "PBE0-D3(BJ)": 1.0, "r²SCAN-D4": 16.0}, {"member": "Ga", "note": "[Ga(CH₃N₅)(OH)(H₂O)₄]²⁺ + CH₂N₅⁻ ⇌ [Ga(CH₃N₅)₂(OH)₂(H₂O)₂]⁺ + H₂O. Its record lists a doubt.", "ωB97M-V": 2.9, "PBE0-D3(BJ)": 1.7, "r²SCAN-D4": 2.2}, {"member": "Ru", "note": "[Ru(CH₃N₅)(OH)(H₂O)₄]²⁺ + CH₂N₅⁻ ⇌ [Ru(CH₃N₅)₂(OH)₂(H₂O)₂]⁺ + H₂O.", "ωB97M-V": 7.1, "PBE0-D3(BJ)": 6.6, "r²SCAN-D4": 8.8}, {"member": "In", "note": "[In(CH₃N₅)(OH)(H₂O)₄]²⁺ + CH₂N₅⁻ ⇌ [In(CH₂N₅)(CH₃N₅)(OH)(H₂O)₃]⁺ + H₂O.", "ωB97M-V": 3.9, "PBE0-D3(BJ)": 2.9, "r²SCAN-D4": 2.9}, {"member": "Au", "note": "[Au(CH₃N₅)(OH)(H₂O)₂]²⁺ + CH₂N₅⁻ ⇌ [Au(CH₃N₅)₂(OH)₂]⁺ + H₂O.", "ωB97M-V": 12.3, "PBE0-D3(BJ)": 11.5, "r²SCAN-D4": 11.3, "CCSD(T)": 12.4}, {"member": "Bi", "note": "[Bi(CH₃N₅)(OH)(H₂O)₄]²⁺ + CH₂N₅⁻ ⇌ [Bi(CH₃N₅)₂(OH)₂(H₂O)₂]⁺ + H₂O.", "ωB97M-V": 2.0, "PBE0-D3(BJ)": 3.9, "r²SCAN-D4": 2.7}], "agreement": {"margin": 0.5, "all methods": {"on_each_member's_sign": {"agree": 8, "disagree": 0}, "on_each_pair's_order": {"agree": 16, "disagree": 10, "too_close_to_tell": 2}}, "PBE0-D3(BJ) against ωB97M-V": {"on_each_member's_sign": {"agree": 8, "disagree": 0}, "on_each_pair's_order": {"agree": 19, "disagree": 7, "too_close_to_tell": 2}, "mean_difference": -0.85, "mean_absolute_difference_as_percent_of_the_mean_size": 26.0, "mean_absolute_difference_in_changes_between_members_as_percent_of_their_mean_size": 43.0}, "r²SCAN-D4 against ωB97M-V": {"on_each_member's_sign": {"agree": 8, "disagree": 0}, "on_each_pair's_order": {"agree": 20, "disagree": 2, "too_close_to_tell": 6}, "mean_difference": 1.58, "mean_absolute_difference_as_percent_of_the_mean_size": 44.2, "mean_absolute_difference_in_changes_between_members_as_percent_of_their_mean_size": 102.4}}}, {"quantity": "log₁₀ K of binding, with no outer waters", "methods_and_checks": ["Single points in def2-TZVPD and SMD water, with any CCSD(T) in a local approximation (DLPNO) and near its basis limit, on B3LYP-D4's structures and vibrations of the lowest forms that a learned potential proposed, at 25 °C. Each species' form was chosen by ωB97M-V, allowing for outer waters, and so needn't be its lowest without them, or in another method. Against 553 binding constants that were measured, or follow from measured constants, ωB97M-V's values with no outer waters were 9.3 powers of ten off on average (185% of their mean size), with a mean error of +9.3. Between like-charged cases that differ only in the ion or the ligand, the 2741 changes were off by 121% of their measured mean size, and 93% of the 1754 of a power of ten or more had the right sign. Within one oxidation state, the 2708 changes were off by 120% of their measured mean size, and 93% of the 1736 of a power of ten or more had the right sign. The check of ωB97M-V, whose marks were 2 powers of ten, 50% and 85%, was missed."]}, {"quantity": "the product's shortest bond from the centre to that ligand, in Å", "methods_and_checks": ["B3LYP-D4 in C-PCM water, with no outer waters. Each species' form was chosen by ωB97M-V, allowing for outer waters, and so needn't be its lowest without them, or in another method."], "members": [{"member": "Cr", "note": "In [Cr(CH₃N₅)₂(OH)₂(H₂O)₂]⁺.", "B3LYP-D4": 2.055}, {"member": "Fe", "note": "In [Fe(CH₃N₅)₂(OH)₂(H₂O)₂]⁺.", "B3LYP-D4": 2.149}, {"member": "Co", "note": "In [Co(CH₂N₅)(CH₃N₅)(OH)(H₂O)₃]⁺.", "B3LYP-D4": 1.888}, {"member": "Ga", "note": "In [Ga(CH₃N₅)₂(OH)₂(H₂O)₂]⁺.", "B3LYP-D4": 2.082}, {"member": "Ru", "note": "In [Ru(CH₃N₅)₂(OH)₂(H₂O)₂]⁺.", "B3LYP-D4": 2.074}, {"member": "In", "note": "In [In(CH₂N₅)(CH₃N₅)(OH)(H₂O)₃]⁺.", "B3LYP-D4": 2.2}, {"member": "Au", "note": "In [Au(CH₃N₅)₂(OH)₂]⁺.", "B3LYP-D4": 2.04}, {"member": "Bi", "note": "In [Bi(CH₃N₅)₂(OH)₂(H₂O)]⁺.", "B3LYP-D4": 2.515}]}]}